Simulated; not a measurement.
{"material": "amorphous C₃₅B₃₀N₁₉Si₁₆ at 2.620 g/cm³", "nominal_atomic_percent": {"B": 30.0, "C": 35.0, "N": 19.0, "Si": 16.0}, "how_its_cells_were_made": "Learned potentials (NEPs) cooled 6 melts of about 100 atoms (starting temperature 3800 to 4500 K) at 8.4 to 160 K/ps, at the stated density. Of several coolings of each, the amorphous one of lowest energy was annealed by the learned potential PET-MAD. The amorphous ones were 6 from NEP89. VASP, in r²SCAN+rVV10 without spin, then relaxed each glass's atoms at 0 K. Springs hindered gas molecules from forming while it was hot. The density is an input. So fast a quench leaves far more dangling bonds than a real film has, and the composition may really crystallise or unmix.", "cell": "Number 2 of 6. One cell's values scatter about the glass's.", "atoms_in_the_cell": {"B": 31, "C": 36, "N": 19, "Si": 16}, "structure": {"method": "A learned potential's quench, last relaxed in r²SCAN+rVV10 by our DFT code.", "cubic_cell_side_angstrom": 9.796, "positions_angstrom": {"B": [[1.78, 6.49, 9.36], [0.54, 7.65, 5.51], [0.08, 1.72, 5.67], [4.8, 4.49, 9.75], [9.26, 6.07, 3.93], [2.99, 0.17, 2.75], [6.4, 7.98, 4.79], [6.42, 9.06, 9.2], [6.96, 3.71, 8.45], [8.82, 4.38, 6.41], [1.21, 4.78, 7.42], [8.76, 0.33, 9.61], [1.0, 0.11, 4.71], [3.66, 5.63, 0.93], [6.63, 6.08, 8.26], [3.02, 5.27, 3.2], [7.99, 7.88, 7.52], [7.28, 2.21, 2.42], [8.62, 1.83, 3.48], [3.26, 4.27, 6.75], [0.22, 9.25, 2.04], [6.75, 7.71, 6.43], [1.87, 9.09, 8.63], [8.94, 2.24, 8.05], [5.02, 1.94, 8.88], [7.88, 8.65, 2.92], [1.4, 4.74, 1.72], [1.01, 4.93, 4.63], [8.8, 6.87, 1.53], [4.05, 7.94, 9.38], [2.41, 9.23, 6.1]], "C": [[4.87, 9.19, 8.97], [2.25, 3.69, 7.8], [4.2, 0.59, 8.8], [1.83, 9.18, 1.99], [8.98, 9.16, 0.94], [2.97, 1.68, 2.27], [1.23, 8.3, 6.75], [1.67, 4.37, 3.34], [0.51, 8.9, 7.9], [4.21, 3.43, 5.93], [0.2, 8.73, 4.55], [7.78, 4.45, 5.17], [8.47, 3.91, 7.94], [7.66, 0.07, 8.53], [2.65, 0.66, 8.84], [2.65, 7.72, 8.86], [7.89, 8.25, 1.34], [5.38, 4.11, 5.51], [7.5, 1.41, 7.75], [0.46, 4.83, 6.07], [6.64, 8.15, 0.68], [8.01, 5.17, 3.99], [6.39, 2.28, 8.34], [6.22, 4.91, 9.27], [9.37, 8.52, 3.29], [8.95, 8.97, 7.94], [6.66, 3.62, 5.47], [1.5, 1.5, 4.93], [5.67, 7.22, 1.28], [4.34, 3.01, 0.06], [0.35, 6.17, 5.21], [9.69, 7.06, 2.77], [2.0, 6.02, 1.03], [2.57, 1.02, 5.99], [4.25, 4.76, 2.4], [4.51, 6.92, 0.61]], "N": [[3.53, 8.3, 5.89], [0.91, 5.81, 8.42], [7.96, 6.64, 8.26], [1.2, 3.62, 0.79], [9.47, 1.6, 9.49], [0.06, 1.99, 2.69], [5.35, 6.92, 4.37], [8.62, 1.7, 4.92], [5.86, 1.84, 2.56], [7.08, 5.21, 2.86], [6.75, 8.94, 3.73], [3.4, 5.72, 6.54], [7.87, 3.08, 1.38], [5.96, 6.63, 7.02], [5.69, 1.0, 5.32], [2.87, 6.76, 3.48], [0.22, 1.84, 7.06], [4.1, 9.4, 3.44], [8.81, 5.63, 0.76]], "Si": [[5.61, 0.47, 3.67], [9.56, 2.6, 1.07], [2.75, 7.25, 7.06], [7.15, 1.82, 5.92], [5.61, 6.03, 2.76], [7.41, 4.71, 1.16], [3.84, 7.9, 4.26], [2.18, 0.78, 0.83], [4.46, 2.81, 1.92], [1.71, 7.29, 2.29], [4.28, 1.68, 6.0], [9.07, 5.48, 8.82], [1.87, 1.85, 7.54], [2.68, 3.78, 9.57], [1.63, 2.46, 3.34], [5.01, 5.86, 5.86]]}}, "density": {"method": "It's an input.", "g_per_cm3": 2.62}, "pressure": {"method": "The static pressure at that density, in r²SCAN+rVV10 by our DFT code.", "known_error": "It was within 1.5 GPa of VASP's in 19 films. It depends on the quench, and isn't a prediction of a deposited film's stress.", "gpa": 0.7}, "thermal_conductivity": {"method": "Calculated by the harmonic theory of Allen and Feldman, in r²SCAN+rVV10 without spin, by our plane-wave PAW DFT code. That relaxed the cell's atoms again at its volume, to 0.003 eV/Å, and found its force constants by perturbation theory, at 500 eV and the k-point (¼, ¼, ¼). They were interpolated to 4×4×4 wavevectors, with the long-ranged forces of the Born charges. A mode's diffusivity sums its couplings to the others by the heat flux, and we gave that sum's delta function a Gaussian's standard deviation of 2.1 meV, which is four spacings of the lower half of the modes. The modes have Bose–Einstein statistics, and the structure is frozen at every temperature. Anharmonicity, the long free paths of sound waves, any electrons' heat and a film's interfaces are left out.", "known_error": "It failed its check, and can read far too low. For 17 films of silicon nitride, silicon and carbon at room temperature, it gave a median 0.7 of the measured value, and 0.4 to 1.0 for eight in ten. It told them apart no better than one constant does. Hydrogenated silicon came out at a third of the measured value, and a bulk diamond-like carbon at under a tenth. Three carbon films read 0.8 to 1.5 at room temperature, and 0.4 to 0.9 at 100 K.", "cautions": ["Some of these results are doubtful; see the notes after them."], "at_300_k_w_per_m_k": 1.46, "along_x_y_and_z_at_300_k_w_per_m_k": [1.58, 1.49, 1.32], "by_temperature_w_per_m_k": {"100 K": 0.464, "150 K": 0.796, "200 K": 1.08, "250 K": 1.29, "300 K": 1.46, "400 K": 1.69, "500 K": 1.84, "600 K": 1.93}, "notes_on_the_results": {"cautions": ["In this cell, halving or doubling the Gaussian changes the value at 100 K by 17%."]}}, "dielectric_response": {"method": "Perturbation theory in r²SCAN+rVV10 by our DFT code, on a shifted 2×2×2 mesh, with the ions' part from the harmonic modes at Γ. One soft mode can dominate that part in a cell.", "known_error": "These weren't checked against measurements, and defect levels in a quenched cell's gap can inflate them. In 16 cells the electronic constant was a median 7% above that of a method in VASP, and the static one 11%.", "electronic_dielectric_constant": 9.26, "static_dielectric_constant": 14.3, "mean_born_charges_e": {"B": 1.57, "C": -1.45, "N": -2.61, "Si": 3.34}}, "run_times": ["r²SCAN+rVV10 relaxation, perturbation theory with a field and Allen–Feldman sums in our DFT code (102 atoms): 609 s on 16 vCPUs (AMD EPYC)."]}